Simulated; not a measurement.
{"formula": "CsKTl2Br4", "space_group": "P2/m", "property": "spin–orbit splittings at the band edges", "method": {"name": "r²SCAN with spin–orbit coupling", "program": "dft", "known_error": "In our tests on 11 semiconductors with no atom heavier than tellurium, r²SCAN's split-off energies were typically 5% under the measured ones (in Carrier and Wei, arXiv:cond-mat/0403409), while its gaps are usually too narrow, and its spin splittings have had only one test against measurement (Sakano et al., arXiv:1205.3005)."}, "notes": ["The bands, and so the gap, were made self-consistent with spin–orbit coupling, with no atom moved.", "The crystal has an inversion, which with time reversal keeps every level twofold, so no band's spins are split.", "Coordinates of k are in the reciprocal axes of the conventional cell.", "The remaining notes are on the crystal's structure and ground state.", "Without spin–orbit coupling, the gap in r²SCAN+rVV10 of a halide of Tl or Pb is typically about 10% too narrow.", "With spin–orbit coupling a gap in r²SCAN+rVV10 is usually too narrow, so it needn't be nearer the real one than the gap without."], "structure": {"cell": {"a": 8.257, "b": 4.767, "c": 8.319, "beta": 109.34}, "sites": [["Cs", "1a", 0, 0, 0], ["K", "1f", 0, 0.5, 0.5], ["Tl", "1e", 0.5, 0.5, 0], ["Tl", "1g", 0.5, 0, 0.5], ["Br", "2m", 0.2541, 0, 0.7395], ["Br", "2n", 0.2636, 0.5, 0.2673]], "relaxed_in": "r²SCAN+rVV10", "starting_structure": "a calculated one from the Alexandria database"}, "values": {"r²SCAN_gap_without_the_coupling_eV": 3.34, "r²SCAN_gap_with_the_coupling_eV": 3.1, "valence_top_at": "zone-boundary point k = (0, 0.5, 0.5)", "conduction_bottom_at": "zone-boundary point k = (0.5, 0, 0)", "valence_spin_splitting_meV": 0, "valence_spin_splitting_coefficient_α_eV_Å": 0, "conduction_spin_splitting_meV": 0, "conduction_spin_splitting_coefficient_α_eV_Å": 0}, "ground_state": {"method": "r²SCAN+rVV10", "program": "dft", "energy_above_hull_meV_per_atom": 46, "magnetic_order": "none"}, "notes_on_the_results": {"notes": ["Without the coupling, neither edge is a threefold level that lies clear of the other bands, so no split-off energy is given."]}, "run_times": {"this_property": ["r²SCAN single point, 2 runs (8 atoms): 8 s (32 k-points) and 18 s (120 k-points) on 4 vCPUs (Intel Xeon).", "r²SCAN single point with band energies (8 atoms, 32 k-points, bands at 90 k-points): 3 s on 16 vCPUs (AMD EPYC).", "r²SCAN single point with band energies (8 atoms, 32 k-points, bands at 35 k-points): 15 s on 4 vCPUs (Intel Xeon).", "r²SCAN+SOC single point with band energies (8 atoms, 32 k-points, with a search for the band edges over many further k-points): 18 s on 16 vCPUs (Intel Xeon).", "Together these used 8.3 vCPU-minutes."]}}